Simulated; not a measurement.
{"formula": "BiAs", "space_group": "R3m", "property": "orbital make-up of the electronic states", "method": {"name": "r²SCAN+rVV10, with Löwdin's projections of the states", "program": "our DFT code", "known_error": "In our tests on 61 crystals, our DFT code and VASP agreed within 0.05 eV on a centre and 1 point on a share nine times in ten, but another choice of orbitals often changes a share by 10 to 60% of itself, and typically moves a centre by 0.1 eV, or by 0.3 for an early metal's d and 0.7 for a metal's p."}, "notes": ["Our DFT code projects the states on free atoms' orbitals, made orthogonal by Löwdin's method, and our own script averages over energy, so counts and shares are approximate.", "A shell's centre is the mean energy of the middle 80% of its filled states, over all its element's atoms, and its marks are the means around their 10% and 90% points. Its count includes its share of the bonds, so a formally empty shell has one too.", "Energies are from the Fermi level, and states are counted down to −17 eV. A shell may have gaps between its marks, so its centre is a mean and needn't be a level. Weight in a distant band can pull a mark far out, and the centre too.", "Densities of states are of both spins, and are converged to about 5%, except beside narrow peaks and in dips. Those at the Fermi level are averaged over about 0.1 eV, so beside a steep edge they take in its tail.", "The rest of the states lies in shells that aren't named, such as most elements' outer s, or in no orbital, as between the atoms.", "These states are calculated without spin–orbit coupling, which would split Bi 6p."], "caution": "The crystal's structure or ground state is in some doubt; see the notes after the results.", "values": {"filled_shells": {"Bi 6s": {"electrons_per_atom": 1.9, "centre_eV": -10.96, "lower_mark_eV": -13.3, "upper_mark_eV": -5.1}, "Bi 6p": {"electrons_per_atom": 2.7, "centre_eV": -3.58, "lower_mark_eV": null, "upper_mark_eV": -1.3}, "As 4s": {"electrons_per_atom": 1.8, "centre_eV": -10.68, "lower_mark_eV": -13.1, "upper_mark_eV": -6.1}, "As 4p": {"electrons_per_atom": 3.6, "centre_eV": -2.87, "lower_mark_eV": -7.2, "upper_mark_eV": -1.0}}, "states_at_the_fermi_level_per_eV_per_atom": 0.022, "mean_states_per_eV_per_atom_in_ranges_from_the_fermi_level": {"−1.5 to 0 eV": 0.39, "−0.3 to 0 eV": 0.079, "0 to 0.3 eV": 0.019, "0 to 1.5 eV": 0.39}, "shares_at_the_fermi_level_percent": {"As 4p": 58, "Bi 6p": 23, "Bi 6s": 11, "As 4s": 6, "the rest": 2}, "states_at_the_fermi_level_per_eV_per_atom_of_its_element": {"Bi 6s": 0.005, "Bi 6p": 0.01, "As 4s": 0.003, "As 4p": 0.026}}, "structure": {"cell": {"a": 4.183, "c": 11.031}, "sites": [["Bi", "3a", 0, 0, 0], ["As", "3a", 0, 0, 0.4645]], "relaxed_in": "r²SCAN+rVV10", "starting_structure": "a calculated one, made by putting other elements into a structure from the Materials Project or the Crystallography Open Database and relaxing it with the learned potential PET-OMat"}, "ground_state": {"method": "r²SCAN+rVV10", "program": "our DFT code", "energy_above_hull_meV_per_atom": 0, "magnetic_order": "none"}, "notes_on_the_results": {"notes": ["Part of Bi 6p lies far down, among the s bands, which pull its lower mark down to −9.5 eV, so that isn't given as a value.", "Within 1.5 eV of the Fermi level the density of states, per eV and atom and averaged over about 0.1 eV, is highest (0.76) at +1.15 eV. Within 1.5 eV of the Fermi level it is lowest (0.006) at +0.05 eV.", "The remaining notes are on the crystal's structure and ground state.", "The ground state's bands, in r²SCAN+rVV10, touch or overlap only slightly, and that functional can close a real gap."]}, "run_times": {"this_property": ["Our DFT code, r²SCAN+rVV10 single point with density of states (2 atoms, 9×9×9 k-mesh, 19×19×19 k-mesh for the density of states): 33 s on 4 vCPUs (AMD EPYC)."]}}